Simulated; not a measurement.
{"material": "amorphous Hf₂Si₂O₅N₂", "defect": "Y in place of Hf", "method": "These results are calculated by density functional theory, in the hybrid HSE06 unless a key names another functional. The film is modelled by 6 periodic cells, with no surface, which were chosen from 12 for a low energy, a wide gap and few dangling bonds. First the learned potential PET-MAD-S 1.6 quenched them from the melt at about 70 K/ps, with springs to keep hot anions from pairing. r²SCAN then aged each by keeping whichever of over 100 local disturbances lowered it, and r²SCAN+rVV10 relaxed it to zero stress. Plain r²SCAN then relaxed its atoms once more. Each site is a random Hf atom of a cell. The film only relaxes about the defect, and isn't melted or annealed with it, so an impurity that was there during growth may be bonded otherwise. Our plane-wave PAW DFT code relaxed each charge at fixed volume and spin, first in r²SCAN (500 eV) from distorted starts and from the neighbouring charges' structures, and then in HSE06 (450 eV) from the best of those, at Γ. Spin–orbit coupling and zero-point motion are left out. Charged cells have Kumagai and Oba's correction, and vertical levels that of Gake et al., both in our own code, with the film's dielectric constants from perturbation theory in r²SCAN, at Γ in one to three of its cells.", "known_error": "In our tests, mostly on vacancies, H and main-group guests in oxides and nitrides, a site's thermodynamic level in HSE06 moved by 0.05 eV in VASP at the same structures (root mean square), by 0.2 in a cell four times as large, and by 0.2 with 60% more starts, which moved a mean of six sites by 0.1. Most hardly moved, and a few by 1 eV or more. Those starts moved HSE06's vertical levels by 0.4 eV, and formation energies in both HSE06 and r²SCAN by 0.2, apart from two sites in Si₃N₄. Where we compared them, HSE06's gaps of such cells lay from about 1.5 eV under measured ones (SiO₂ and AlN) to about 1 over (Nb₂O₅), so whether a level near an edge is in a real film's gap isn't settled.", "check_against_measurements": "We found no measured level of an identified defect in an amorphous nitride. In HSE06, eleven vertical levels in amorphous oxides were 0.9 eV from measured absorption, photoemission and detrapping energies (root mean square), which misses our bar of 0.6, though an absorption also has the attraction that these leave out. The error in a change was 1.2 eV, against 2.1 for predicting none. HSE06's thermodynamic levels in two silicate glasses failed against redox potentials in melts: under 80% of pairs were in order, and changes were worse than predicting none. A melt compensates each charge and these cells don't, and the errors follow the defect's charge, by about 1 eV for each unit.", "definitions": "A level is the Fermi level at which two relaxed charges are equal in energy, whatever barrier lies between them. A vertical level keeps the atoms of its first charge, and has no attraction between electron and hole. Each method's edges are its own highest filled and lowest empty levels of the same cell with nothing added. They can be tail states, and they and the film's own traps can lie on the miscoordinated atoms that a fast quench leaves. U is the level at which a charge gains an electron less that at which it loses one. It is given only at sites where every carrier is on or beside the defect, and the spin on the Y changes in both steps with no bond between anions made or broken, so its mean needn't be the difference of the mean levels. A carrier counts as spread if under about half of it lies in a sphere of 15 atoms' volume. So small a cell can't hold a shallow, hydrogen-like state. A state with no unpaired electron is spin-restricted. Each method has its own state of each charge, which is the lowest that it found, except that one with a spread carrier has to be 0.7 eV lower to count, and one with a carrier trapped elsewhere 0.5 eV. Charges that weren't tried can be lower, as the film itself can trap further carriers. A bond is any contact within 0.45 Å of the covalent radii's sum that no third atom bridges at over 80°. Formation energies have the Fermi level at the method's own valence edge, and exchange atoms with hcp Y and hcp Hf. They leave out what the glass itself gained, where undoing the defect shows a gain. If the Y held all the change, its formal valence would be the charge plus 4. An atom's spin or share is that in its Voronoi cell.", "charges_tried": ["0", "−1"], "site": "2 of 6", "place_angstrom": [1.41, 6.32, 4.52], "bonds_of_the_Hf_that_was_there_in_r2scan": "O at 1.93, N at 2.10, N at 2.11, O at 2.12, O at 2.34, O at 2.36 Å", "the_host_cells_atoms_by_number_of_bonds_in_r2scan": {"Hf": {"5": 5, "6": 8, "7": 7}, "N": {"3": 13, "4": 7}, "O": {"2": 19, "3": 27, "4": 4}, "Si": {"4": 20}}, "structure_before_relaxing_made_from_the_r2scan_host": {"lattice_angstrom": [[11.455, 0.449, -0.121], [0.453, 11.034, -0.232], [-0.119, -0.224, 11.105]], "positions_angstrom": {"Hf1": [3.42, 9.98, 8.93], "Hf2": [8.61, 2.33, 2.65], "Hf3": [7.91, 3.06, 6.14], "Hf4": [0.25, 1.92, 4.17], "Hf5": [-0.2, 7.0, 1.95], "Hf6": [10.84, 3.93, 0.81], "Hf7": [9.55, 0.52, 7.88], "Hf8": [0.76, 9.98, 2.59], "Hf9": [3.11, 8.39, 0.63], "Hf10": [9.37, 10.28, 3.95], "Hf11": [5.69, 11.09, 10.83], "Hf12": [2.98, 0.39, 5.94], "Hf13": [5.5, 1.24, 3.21], "Hf14": [6.29, 0.53, 7.94], "Hf15": [3.27, 5.1, 10.76], "Hf16": [2.29, 0.94, 0.86], "Hf17": [9.76, 4.88, 4.41], "Hf18": [0.36, 7.86, 10.0], "Hf19": [6.05, 4.34, 3.21], "N20": [8.46, 10.96, 8.68], "N21": [3.08, 7.4, 5.21], "N22": [2.16, 9.98, 4.39], "N23": [2.19, 0.65, 9.81], "N24": [6.29, 5.25, 1.44], "N25": [8.78, 5.88, 8.66], "N26": [7.44, 10.06, -0.13], "N27": [10.71, 1.06, 9.57], "N28": [4.09, 0.1, 4.29], "N29": [2.78, 10.25, 1.85], "N30": [2.93, 9.82, 6.92], "N31": [2.13, 4.4, 4.07], "N32": [8.01, 3.86, 4.06], "N33": [10.63, 3.36, 5.56], "N34": [4.58, 7.02, 0.16], "N35": [9.26, 3.08, 7.87], "N36": [-0.98, 0.41, 3.71], "N37": [7.49, 3.8, 10.07], "N38": [7.73, 6.61, -0.03], "N39": [6.3, 3.1, 7.65], "O40": [0.54, 2.04, 8.01], "O41": [11.2, 4.92, 7.79], "O42": [0.82, 2.33, 11.0], "O43": [6.53, 8.11, 1.75], "O44": [3.91, 3.89, 6.26], "O45": [6.66, 2.59, 2.12], "O46": [4.42, 1.39, 6.95], "O47": [11.1, 9.52, 8.19], "O48": [9.49, 1.88, 0.83], "O49": [5.96, 2.63, 5.14], "O50": [1.79, 2.24, 2.57], "O51": [4.78, 4.09, 9.86], "O52": [4.21, 9.72, 10.9], "O53": [8.69, 5.34, 6.08], "O54": [2.98, 4.32, 1.33], "O55": [10.85, 6.48, 3.82], "O56": [11.58, 5.56, 1.39], "O57": [7.63, 0.85, 3.7], "O58": [8.05, 1.13, 6.52], "O59": [10.55, 3.53, 2.95], "O60": [0.82, 8.05, 5.99], "O61": [8.17, 8.98, 4.8], "O62": [8.71, 8.35, 9.28], "O63": [10.08, 4.25, 10.18], "O64": [1.64, 4.99, 6.46], "O65": [6.53, 10.06, 6.5], "O66": [4.14, 8.42, 3.0], "O67": [2.09, 8.86, 9.95], "O68": [10.26, 7.17, 10.86], "O69": [8.84, 4.33, 1.4], "O70": [5.84, 1.65, 9.82], "O71": [10.96, 9.1, 3.27], "O72": [1.96, 2.2, 5.59], "O73": [1.64, 7.04, 2.75], "O74": [5.02, 5.92, 3.86], "O75": [0.81, 6.73, 8.41], "O76": [0.7, 11.24, 0.86], "O77": [10.0, 7.54, 6.67], "O78": [10.16, 10.33, -0.39], "O79": [4.31, 3.11, 3.25], "O80": [2.22, 4.58, 9.08], "O81": [7.4, 7.52, 6.89], "O82": [6.23, 10.66, 1.88], "O83": [4.2, 1.37, 1.28], "O84": [5.68, 8.14, 5.05], "O85": [5.38, 10.52, 8.83], "O86": [10.32, 10.22, 5.98], "O87": [8.74, 9.53, 2.18], "O88": [1.95, 6.81, -0.15], "O89": [0.68, 8.61, 1.0], "Si90": [4.51, 7.39, 4.28], "Si91": [2.3, 8.82, 5.71], "Si92": [6.16, 6.86, 0.78], "Si93": [6.97, 8.68, 5.82], "Si94": [10.39, 0.79, 0.0], "Si95": [8.6, 9.83, 9.92], "Si96": [8.82, 6.91, 10.03], "Si97": [7.32, 9.5, 1.47], "Si98": [8.88, 4.2, 9.13], "Si99": [0.72, 1.46, 9.56], "Si100": [10.81, 3.46, 7.26], "Si101": [5.08, 2.83, 6.51], "Si102": [8.71, 6.62, 7.13], "Si103": [3.57, 9.97, 3.29], "Si104": [2.44, 3.81, 5.62], "Si105": [7.65, 4.93, 0.45], "Si106": [1.17, 5.21, 8.08], "Si107": [10.91, 8.87, 6.72], "Si108": [6.04, 3.24, 9.4], "Si109": [2.82, 3.57, 2.73], "Y110": [1.41, 6.32, 4.52]}}, "gap_in_hse06_ev": 4.17, "gap_in_r2scan_ev": 3.25, "levels": [{"charges": "0/−1", "above_valence_edge_in_hse06_ev": 0.56, "below_conduction_edge_in_hse06_ev": 3.61, "above_valence_edge_in_r2scan_ev": 0.12, "notes_on_hse06": ["Here the spin changes on the atoms beside the Y, and hardly on the Y itself."]}], "vertical_levels": [{"from_charge": "0", "to_charge": "−1", "above_valence_edge_in_hse06_ev": 2.01, "below_conduction_edge_in_hse06_ev": 2.16}], "states_in_hse06": [{"charge": "0", "unpaired_electrons": 1, "carriers": "on or beside the defect", "lowest_of_the_charges_tried_at_fermi_levels": "below 0.56 eV", "formation_energy_in_r2scan_ev": 1.61, "bonds_of_the_added_Y": "O at 2.07, O at 2.25, N at 2.28, N at 2.40, O at 2.50, O at 2.73 Å", "atoms_with_most_spin": [{"atom": "N21", "spin": 0.81, "from_the_added_atom_angstrom": 2.4, "bonds": "Si at 1.74, Si at 1.75, Y at 2.40 Å"}], "other_minima": [{"uncorrected_energy_over_this_in_hse06_ev": 0.05, "unpaired_electrons": 1}, {"uncorrected_energy_over_this_in_hse06_ev": 0.45, "unpaired_electrons": 1}], "unpaired_electrons_tried_in_either_method": [1], "starts": {"HSE06": 4, "r²SCAN": 11}, "largest_force_ev_per_angstrom": 0.05, "relaxed_positions_of_atoms_that_moved_over_0.15_angstrom": {"Hf1": [3.26, 9.92, 9.11], "Hf5": [-0.99, 7.31, 1.98], "Hf6": [10.83, 4.19, 0.81], "Hf9": [2.98, 8.22, 0.87], "Hf10": [9.57, 10.65, 4.36], "Hf14": [6.05, 0.46, 8.09], "Hf18": [0.35, 7.65, 10.11], "N36": [-0.82, 0.46, 3.78], "N38": [7.56, 6.61, -0.14], "N39": [6.34, 2.91, 7.65], "O43": [6.34, 8.07, 1.67], "O44": [4.02, 3.83, 6.14], "O47": [11.12, 9.35, 8.42], "O49": [6.05, 2.43, 5.16], "O52": [4.11, 9.78, 11.03], "O55": [10.48, 6.63, 3.73], "O56": [11.32, 5.92, 1.43], "O57": [7.77, 0.81, 3.57], "O58": [8.62, 1.19, 6.1], "O61": [8.24, 9.22, 4.73], "O62": [8.5, 8.43, 9.19], "O67": [1.99, 8.84, 10.22], "O68": [10.04, 7.2, 10.74], "O71": [10.8, 9.23, 3.43], "O73": [1.77, 7.68, 2.66], "O78": [9.97, 10.5, -0.37], "O81": [7.52, 7.62, 6.77], "O82": [6.39, 10.56, 1.99], "O83": [4.22, 1.29, 1.45], "O85": [5.25, 10.45, 8.93], "O86": [10.47, 10.2, 6.24], "O87": [8.76, 8.83, 1.86], "O88": [1.9, 6.7, -0.06], "O89": [0.25, 8.6, 1.02], "Si90": [4.68, 7.43, 4.24], "Si92": [6.04, 6.8, 0.71], "Si93": [7.09, 8.8, 5.75], "Si96": [8.63, 6.98, 9.91], "Si97": [7.32, 9.33, 1.39], "Si107": [11.02, 8.79, 6.92], "Y110": [1.23, 6.43, 4.23]}}, {"charge": "−1", "unpaired_electrons": 0, "lowest_of_the_charges_tried_at_fermi_levels": "above 0.56 eV", "formation_energy_in_r2scan_ev": 1.73, "correction_included_in_hse06_ev": 0.21, "bonds_of_the_added_Y": "O at 2.18, N at 2.24, N at 2.27, O at 2.29, O at 2.40, O at 2.43 Å", "unpaired_electrons_tried_in_either_method": [0], "starts": {"HSE06": 1, "r²SCAN": 8}, "largest_force_ev_per_angstrom": 0.026, "relaxed_positions_of_atoms_that_moved_over_0.15_angstrom": {"Hf9": [2.94, 8.19, 0.87], "Hf16": [2.34, 0.79, 0.83], "N21": [3.19, 7.46, 5.3], "N31": [2.03, 4.24, 4.05], "O52": [4.12, 9.95, 10.98], "O55": [10.72, 6.47, 3.61], "O67": [2.17, 8.72, 10.03], "O73": [1.75, 7.21, 2.57], "O84": [5.85, 8.03, 4.96], "O88": [1.85, 6.69, -0.09]}}]}